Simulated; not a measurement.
{"formula": "Mn3Ge2", "space_group": "R-3m", "property": "magnetic ground state among collinear orders", "method": {"name": "r²SCAN", "program": "dft", "known_error": "On metals of V to Ni other than oxides and halides in our tests, it told rightly whether a magnet has a net moment or is an antiferromagnet in 82 of 96, made strong magnets' net moments 14% too large on average, and gave moments to 13 of 22 that have no magnetic order. Its competing phases and elements may have used one too. Put on one zero, their energies agreed within 0.13 meV per atom in nine of ten, but about one magnetic run in fifty ended in another state."}, "notes": ["The moments are spins alone, and a site's is that within a sphere whose radius is about 0.4 of its atom's shortest bond.", "A label such as Ge2 counts that element's sites, in the structure's order.", "r²SCAN can give a metal moments that are too large, or that the real one lacks, and can choose the wrong order.", "r²SCAN's large moments on Mn made several metals' volumes over 5% too large in our tests."], "caution": "Some of these results are doubtful; see the notes after them.", "values": {"magnetic_order": "antiferromagnetic", "kind_of_order_is_decided_in_this_method": true, "net_moment_μB_per_formula_unit": 0.0, "site_moments_μB": {"Mn": [3.21, -3.21, 2.95, -2.95], "Ge2": [0.1, -0.1]}, "list_of_orders": [{"order": "the ground state's order (spins opposed in 1/3 of the Mn–Mn pairs at 2.59 Å, 2/3 at 2.79 Å and 1/3 at 4.04 Å)", "energy_meV_per_magnetic_atom": -74}, {"order": "spins opposed in 1/3 of the Mn–Mn pairs at 2.59 Å, all at 2.79 Å and 1/3 at 4.04 Å", "energy_meV_per_magnetic_atom": -15.6}, {"order": "spins opposed in 1/3 of the Mn–Mn pairs at 2.59 Å, 1/3 at 2.79 Å and 1/3 at 4.04 Å", "energy_meV_per_magnetic_atom": -12.2}, {"order": "parallel spins", "energy_meV_per_magnetic_atom": 0}]}, "structure": {"cell": {"a": 5.215, "c": 19.206}, "sites": [["Mn", "18h", 0.1647, 0.8353, 0.4399], ["Ge", "6c", 0, 0, 0.1153], ["Ge", "6c", 0, 0, 0.332]], "relaxed_in": "r²SCAN", "starting_structure": "a calculated one from the Open Quantum Materials Database"}, "ground_state": {"method": "r²SCAN", "program": "dft", "energy_above_hull_meV_per_atom": 64}, "notes_on_the_results": {"notes": ["By their coarse meshes of k-points, the list's energies can be several meV off.", "Spins are opposed in 2/3 of the Mn–Mn pairs at 2.58 Å and in none at 2.64 Å.", "This is the lowest state found from 16 collinear starts. The list's distances and energies, per Mn, are from rougher runs with fewer k-points, on the structure relaxed from parallel spins. With the two compared states relaxed and with the full k-points, this state lies 96 meV per Mn below parallel spins. The list leaves out further states, from +7.9 up.", "In its magnetic order, a distortion strains the crystal by up to 1.6% and shifts atoms by up to 0.06 Å, which is averaged out in the structure that is given."]}}